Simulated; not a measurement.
{"formula": "Ni2ZrGe", "space_group": "Cmcm", "property": "electric field gradients and quadrupole couplings", "method": {"name": "r²SCAN", "program": "our DFT code", "known_error": "In our tests on 74 crystals, 83 quadrupole couplings of various elements lay typically 10% from the measured ones, and within 25% four times in five, though small ones can be far off."}, "notes": ["The gradients are for atoms at rest. Vzz is the tensor's principal value of largest size. A coupling is the size of eQVzz/h, for the isotope's tabulated quadrupole moment Q (Stone, IAEA, INDC(NDS)-0833, 2021).", "The gradient at Ni is less sure than the known error says. In our repeats of gradients over 0.3 × 10²¹ V/m² that passed our other checks, our DFT code's and VASP's sizes differed by over a quarter at 17 of 48 sites of Ni and 12 of 44 of Ir, against 4% of all others."], "caution": "Some of these results are doubtful; see the notes after them.", "structure": {"cell": {"a": 3.717, "b": 9.526, "c": 6.435}, "sites": [["Ni", "8f", 0, 0.1306, 0.0549], ["Zr", "4c", 0, 0.4377, 0.25], ["Ge", "4c", 0, 0.7227, 0.25]], "relaxed_in": "r²SCAN", "starting_structure": "a calculated one from the Alexandria database"}, "values": {"sites": {"Ni": {"Vzz_1e21_V_per_m2": -2.14, "asymmetry": 0.37, "isotope": "61Ni", "quadrupole_coupling_size_MHz": 8.4, "highest_NQR_line_MHz": 4.29}, "Zr": {"Vzz_1e21_V_per_m2": -3.38, "asymmetry": 0.87, "isotope": "91Zr", "quadrupole_coupling_size_MHz": 14.4, "highest_NQR_line_MHz": 3.88}, "Ge": {"Vzz_1e21_V_per_m2": 3.79, "asymmetry": 0.29, "Vzz_axis": "along c", "isotope": "73Ge", "quadrupole_coupling_size_MHz": 17.9, "highest_NQR_line_MHz": 2.97}}}, "ground_state": {"method": "r²SCAN", "program": "our DFT code", "energy_above_hull_meV_per_atom": 75, "magnetic_order": "none"}, "notes_on_the_results": {"notes": ["By Löwdin's projections, Ge's p orbital along the axis of Vzz holds 1.12 electrons, and the two across it 1.13 each on average. These counts move charge from anions to cations, so they compare only between sites with like neighbours, and to about 0.03 electron. In our tests an imbalance of under 0.2 electron followed the gradient poorly.", "At Ni and Zr, a coarser mesh of k-points may change the gradient by up to a quarter, or by 0.04 × 10²¹ V/m² where it is small.", "Where the asymmetry is near 1, Vzz's sign and axis say little.", "The remaining notes are on the crystal's structure and ground state.", "Another structure of this formula, one from Alexandria in space group P6_3/mmc, lies 43 meV per atom below the crystal."]}, "run_times": {"this_property": ["Our DFT code, r²SCAN single point with electric field gradients, 2 runs (8 atoms): 21 s (1,600 k-points) and 24 s (3,888 k-points) on 16 vCPUs.", "Our DFT code, r²SCAN single point (8 atoms, 800 k-points): 28 s on 4 vCPUs (AMD EPYC).", "Together these used 14 vCPU-minutes."]}}